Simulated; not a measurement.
{"material": "amorphous Ta₆₁Zr₃₉ oxide", "nominal_atomic_percent": {"O": 69.74, "Ta": 18.46, "Zr": 11.8}, "how_its_cells_were_made": "The learned potential PET-MAD-S 1.6 cooled 6 melts of about 98 atoms (starting temperature 4100 to 4500 K) at 91 to 99 K/ps, with its pressure corrected to DFT's, to 45% of their starting temperature, and then to 300 K in a few ps. VASP, in r²SCAN+rVV10 without spin, then relaxed each glass's atoms and volume at 0 K. Springs kept the hot anions from pairing. So fast a quench leaves more disorder than a real glass has, and the composition may really crystallise or unmix.", "cells": 6, "density": {"method": "The volume that VASP's r²SCAN+rVV10 gave after the learned potential's quench.", "known_error": "It was 4% from the measured density (root mean square) in 45 oxide glasses and dense films.", "g_per_cm3": 6.82}, "thermal_conductivity": {"method": "Calculated by the harmonic theory of Allen and Feldman, in r²SCAN+rVV10 without spin, by our plane-wave PAW DFT code. That relaxed each cell's atoms again at its volume, to 0.003 eV/Å, and found its force constants by perturbation theory, at 500 eV and Γ. They were interpolated to 4×4×4 wavevectors, with the long-ranged forces of the Born charges. A mode's diffusivity sums its couplings to the others by the heat flux, and we gave that sum's delta function a Gaussian's standard deviation of 1.1 to 1.2 meV, which is four spacings of the lower half of the modes. The modes have Bose–Einstein statistics, and the structure is frozen at every temperature. Anharmonicity, the long free paths of sound waves, any electrons' heat and a film's interfaces are left out.", "known_error": "It usually reads low, and it failed its check on films. For about 55 bulk oxide glasses at room temperature, it gave a median 0.8 of the measured value, and 0.65 to 1.1 for eight in ten. About a quarter of those were measured as diffusivities, which we multiplied by our own heat capacities. For 19 oxide and nitride films the median was 0.8 too, but that range was 0.5 to 1.6, and it predicted the changes between one laboratory's films no better than assuming none. In–Zn and In–Ga–Zn oxides read 0.45 to 0.75, and no oxide of Hf or Zr could be checked. Other temperatures are nearly unchecked, and the cold values can be much lower still, as Si₃N₄'s was at 100 K.", "numerical_tests": "In tests on three to fourteen oxide cells each, other k-points, a higher cutoff or HSE06 moved the value at 300 K by under 2%. Twice the atoms moved Al₂O₃'s by 2%, and SiO₂'s by −1 ± 8%. VASP's force constants, with our own sum, agreed within 3% in two cells.", "cautions": ["Some of these results are doubtful; see the notes after them."], "at_300_k_w_per_m_k": 0.771, "its_standard_error_over_the_cells": 0.02, "by_cell_at_300_k_w_per_m_k": {"1": 0.795, "2": 0.719, "3": 0.837, "4": 0.784, "5": 0.776, "6": 0.715}, "thermal_diffusivity_at_300_k_mm2_per_s": 0.337, "by_temperature_w_per_m_k": {"100 K": 0.387, "150 K": 0.531, "200 K": 0.637, "250 K": 0.714, "300 K": 0.771, "400 K": 0.845, "500 K": 0.887, "600 K": 0.913}, "notes_on_the_results": {"cautions": ["In cells 3, 5 and 6, some interpolated modes away from Γ are imaginary, and are left out."]}}, "minimum_thermal_conductivity": {"method": "Cahill and Pohl's formula, for comparison, with the speeds of sound from Voigt's averages of VASP's r²SCAN+rVV10 elastic constants. For those a learned potential proposed how the ions follow a strain.", "known_error": "For about 75 oxides and nitrides, the value at 300 K was a median 1.0 times the measured one, and 0.7 to 1.6 for eight in ten. Such cells' Young's moduli average about a fifth under the measured ones, so the speeds are probably a tenth low.", "longitudinal_and_transverse_speeds_km_per_s": [4.56, 2.39], "at_300_k_w_per_m_k": 0.84, "at_high_temperature_w_per_m_k": 0.92}, "thermodynamics": {"method": "Our harmonic sums over the same r²SCAN+rVV10 modes of our DFT code, at constant volume.", "known_error": "They weren't checked against measurements. They leave out anharmonicity, expansion, the glass transition and the configurational entropy.", "heat_capacity_j_per_g_k": {"100 K": 0.141, "150 K": 0.21, "200 K": 0.265, "250 K": 0.305, "300 K": 0.335, "400 K": 0.375, "500 K": 0.398, "600 K": 0.412}, "vibrational_entropy_at_300_k_j_per_k_and_mole_of_atoms": 19.9, "zero_point_energy_mev_per_atom": 70.6}, "vibrations": {"method": "Our sums over the same harmonic r²SCAN+rVV10 modes and Allen–Feldman diffusivities of our DFT code, with the cells pooled. A participation ratio is 1 where all atoms share a mode's energy equally.", "known_error": "They weren't checked against measurements. In four cells of various glasses, VASP's wavenumbers agreed within about 5 cm⁻¹ (root mean square). So small a cell describes the lowest band poorly, and overstates a localised mode's participation ratio.", "columns": ["per cent of the modes", "their mean diffusivity in mm²/s", "per cent of the conductivity at 300 K", "their mean participation ratio at Γ", "per cent of the infrared intensity at Γ, by the Born charges of every cell"], "by_wavenumber_per_cm": {"0 to 100": [9.7, 0.546, 21.0, 0.24, 0.9], "100 to 200": [17.6, 0.376, 25.2, 0.35, 4.4], "200 to 300": [17.1, 0.316, 19.1, 0.4, 13.7], "300 to 400": [14.6, 0.277, 12.8, 0.38, 17.4], "400 to 500": [12.7, 0.247, 8.6, 0.3, 17.9], "500 to 600": [8.8, 0.247, 5.0, 0.23, 16.8], "600 to 700": [7.9, 0.279, 4.2, 0.22, 15.5], "700 to 800": [4.6, 0.303, 2.1, 0.22, 7.3], "800 to 900": [4.1, 0.315, 1.5, 0.2, 4.0], "900 to 1000": [2.8, 0.159, 0.4, 0.1, 2.0], "1000 to 1100": [0.2, 0.012, 0.0, 0.05, 0.1]}}, "dielectric_response": {"method": "Perturbation theory in r²SCAN+rVV10 by our DFT code, on a shifted 2×2×2 mesh, with the ions' part from the harmonic modes at Γ. One soft mode can dominate that part in a cell, so these are medians over every cell.", "known_error": "These weren't themselves checked against measurements. In 356 oxide cells both constants were a median 2% above those of a method in VASP, whose static constant erred by about 25% against measured oxides. That one was 1.6 to 1.8 times too high for five of nine films with much La or Zr, and only 0.4 to 0.6 of the four highest measured constants, those of Nb₂O₅, SrTa₂O₆, LaLuO₃ and a bismuth borate.", "electronic_dielectric_constant": 4.38, "static_dielectric_constant": 19.7, "mean_born_charges_e": {"O": -2.5, "Ta": 5.99, "Zr": 5.37}}, "run_times": ["r²SCAN+rVV10 relaxation, perturbation theory with a field and Allen–Feldman sums in our DFT code, 6 runs (96 to 99 atoms): 492 to 586 s each on 16 vCPUs (AMD EPYC)."]}